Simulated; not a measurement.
{"formula": "YRh5", "space_group": "P6/mmm", "property": "surface energy and work function", "of": {"face": "(1 0 -1 1)", "terminations": ["Rh, with Rh at 0.52 Å and Rh at 1.03 Å beneath it as cut", "YRh2, with Rh at 1.03 Å beneath it as cut"]}, "method": {"name": "r²SCAN on a slab", "program": "dft", "known_error": "In our r²SCAN tests, work functions were 0.2 eV too low on average and up to 0.7 (37 faces of 16 crystals), and five elements' mean surface energies within 21% of measurement; compounds' are untested."}, "notes": ["The surface stress is rough: in our test on one face of a metal, it went from 0.8 to 1.9 N/m with the mesh and the thickness.", "The cut breaks 28.0 Rh–Rh (2.59 to 2.99 Å) and 28.0 Y–Rh (2.99 to 3.36 Å) bonds per nm², for the two new faces together.", "The slab's two sides differ, so its energy and stress are their means, and any pair of numbers is in the order of the terminations.", "The slab is bare and stoichiometric. A learned potential (PET-OMat) chose its cut and starting positions, from which r²SCAN relaxed it, with its middle held. A reconstruction may have been missed, and no other thickness was tried."], "structure": {"cell": {"a": 5.182, "c": 4.29}, "sites": [["Y", "1a", 0, 0, 0], ["Rh", "2c", "1/3", "2/3", 0], ["Rh", "3g", 0.5, 0, 0.5]], "relaxed_in": "r²SCAN", "starting_structure": "a measured one from the Crystallography Open Database", "slab": {"atoms": 30, "thickness_A": 15.5, "surface_cell": {"a": 5.18, "b": 6.73, "gamma": 67.3}}}, "values": {"mean_surface_energy_J_per_m2": 1.98, "work_function_eV": [4.5, 4.18], "mean_tensile_surface_stress_averaged_over_directions_N_per_m": 2.3, "outer_atoms_move_out_from_slab_middle_A": [{"Rh": -0.27}, {"Rh": -0.05, "Y": -0.46}]}, "ground_state": {"method": "r²SCAN", "program": "dft", "energy_above_hull_meV_per_atom": 79, "magnetic_order": "none"}, "notes_on_the_results": {"notes": ["Another cut of this face gives 1.99 J/m², as the mean of its two sides.", "Another cut of this face gives 1.99 J/m²."]}, "run_times": {"this_property": ["The learned potential PET-OMat, first guess at the structure, which DFT may not use (6 atoms): 11 s on 4 vCPUs (AMD EPYC).", "The learned potential PET-OMat, screening and relaxations of candidate slabs, 4 runs (at most 112 atoms): from 63 s (1 face) to 5.4 min (12 faces) on 16 vCPUs (AMD EPYC), summing to 8.7 min.", "r²SCAN relaxation in a fixed cell, 2 runs (cell with vacuum, 5 steps): 45 s (18 atoms, 63 k-points) and 51 s (24 atoms, 49 k-points) on 4 vCPUs (Intel Xeon 6975P-C).", "r²SCAN relaxation in a fixed cell, 3 runs (cell with vacuum): from 1.8 min (30 atoms, 49 k-points, 5 steps) to 6.0 min (60 atoms, 24 k-points, 9 steps) on 16 vCPUs (AMD EPYC), summing to 11 min.", "r²SCAN single point, 6 runs: from 9 s (6 atoms, 1,936 k-points) to 7.5 min (30 atoms, 121 k-points, cell with vacuum) on 4 vCPUs, summing to 11 min.", "r²SCAN single point, 3 runs: from 38 s (12 atoms, 1,134 k-points) to 4.5 min (60 atoms, 54 k-points, cell with vacuum) on 16 vCPUs, summing to 7.3 min.", "Together these used 8.1 vCPU-hours.", "These runs were for 5 cuts of its faces together."]}}